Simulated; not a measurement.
{"formula": "Mg3Sn(CO3)4", "space_group": "R32", "property": "Seebeck coefficient against doping and temperature", "of": {"carriers": "electrons"}, "method": {"name": "Boltzmann equation at a constant relaxation time, on HSE06's bands with spin–orbit coupling, as our own script fitted them to its levels and r²SCAN's", "program": "The DFT code and BoltzTraP2 26.3.1", "known_error": "In our only tests with gaps over 1 eV in r²SCAN, on three oxides and TiCoSb, whose gaps reach 2.2 eV, it fell short of all 14 measured coefficients, typically by a third."}, "notes": ["BoltzTraP2 interpolated the bands from 119 k-points that symmetry leaves distinct, and misses further points near the edges by about 1 meV.", "Each mass is that of one parabolic band with as many electrons and the same conductivity or Seebeck coefficient.", "The values without an axis are for grains of all orientations side by side.", "While one sign of carrier conducts, the coefficient depends on how the relaxation time changes with energy, and not on its length. The second set of values has scattering in proportion to the density of states, which in doped crystals missed measurements by more, nearly always falling short, and sometimes had the wrong sign.", "The highest power factor is sought among the dopings of 10¹⁷ to 10²¹ per cm³ that give the coefficient the carriers' own sign, and leave the Fermi level within 0.5 eV of the gap.", "Doping only moves the Fermi level in the static crystal's bands, which is crude at 10²¹ per cm³. Phonon drag and polarons are left out, and whether the crystal can be so doped or so heated isn't calculated.", "The remaining notes are on the crystal's structure and ground state.", "The gap in r²SCAN is typically 20 to 30% too narrow, by our tests.", "With spin–orbit coupling a gap in r²SCAN is usually too narrow, so it needn't be nearer the real one than the gap without."], "values": {"net_doping_per_cm3": [1e+18, 1e+19, 1e+20, 1e+21], "seebeck_coefficient_microvolt_per_K": {"300 K": [-606, -408, -218, -74], "600 K": [-700, -502, -307, -131], "900 K": [-750, -551, -354, -166]}, "seebeck_coefficient_with_scattering_by_density_of_states_microvolt_per_K": {"300 K": [-547, -350, -163, -24], "600 K": [-638, -440, -245, -79], "900 K": [-695, -497, -301, -123]}, "seebeck_coefficient_by_axis_microvolt_per_K": {"a": {"300 K": [-606, -408, -218, -73], "600 K": [-700, -502, -306, -130], "900 K": [-748, -550, -353, -164]}, "c": {"300 K": [-608, -410, -219, -80], "600 K": [-704, -506, -310, -135], "900 K": [-755, -557, -360, -172]}}, "conductivity_over_relaxation_time_1e18_per_ohm_m_s": {"300 K": [0.012, 0.12, 1.1, 8.9], "600 K": [0.0094, 0.094, 0.92, 7.8], "900 K": [0.0078, 0.078, 0.77, 6.8]}, "conductivity_over_relaxation_time_by_axis_1e18_per_ohm_m_s": {"a": {"300 K": [0.014, 0.14, 1.4, 11], "600 K": [0.012, 0.12, 1.1, 9.5], "900 K": [0.0095, 0.095, 0.94, 8.3]}, "c": {"300 K": [0.0063, 0.063, 0.61, 4.9], "600 K": [0.0052, 0.052, 0.51, 4.4], "900 K": [0.0044, 0.044, 0.43, 3.9]}}, "fermi_level_above_the_conduction_band_bottom_eV": {"300 K": [-0.12, -0.06, 0.01, 0.12], "600 K": [-0.3, -0.18, -0.06, 0.1], "900 K": [-0.5, -0.32, -0.14, 0.07]}, "conductivity_mass_in_electron_masses": {"300 K": [2.4, 2.4, 2.5, 3.2], "600 K": [3.0, 3.0, 3.0, 3.6], "900 K": [3.6, 3.6, 3.7, 4.1]}, "seebeck_mass_in_electron_masses": {"300 K": [2.4, 2.4, 2.4, 2.6], "600 K": [2.5, 2.5, 2.5, 2.5], "900 K": [2.4, 2.4, 2.4, 2.4]}, "highest_power_factor_over_relaxation_time_1e10_W_per_m_K2_s": {"300 K": 6.1, "600 K": 14, "900 K": 19}, "doping_at_that_power_factor_per_cm3": {"300 K": 3e+20, "600 K": 7e+20, "900 K": 9e+20}, "seebeck_coefficient_at_that_power_factor_microvolt_per_K": {"300 K": -147, "600 K": -160, "900 K": -174}, "gap_of_these_bands_eV": 5.01}, "structure": {"cell": {"a": 9.58, "c": 7.885}, "sites": [["Mg", "9d", 0.5465, 0, 0], ["Sn", "3a", 0, 0, 0], ["C", "3b", 0, 0, 0.5], ["C", "9e", 0.4536, 0, 0.5], ["O", "9e", 0.5884, 0, 0.5], ["O", "9e", 0.8655, 0, 0.5], ["O", "18f", 0.0113, 0.2122, 0.1902]], "relaxed_in": "r²SCAN", "starting_structure": "a calculated one from the Alexandria database"}, "ground_state": {"method": "r²SCAN", "program": "dft", "energy_above_hull_meV_per_atom": 59, "magnetic_order": "none"}, "notes_on_the_results": {"notes": ["The bands are r²SCAN's, corrected by a fit to HSE06's own levels at 36 k-points. Near the edges the fit misses a point that is left out of it by about 2 meV, on average.", "The bands have a gap of 5.01 eV, against a gap of 4.18 eV in r²SCAN with spin–orbit coupling.", "Within 0.3 eV of their bottom, the conduction bands have minima at a point near k = (0, 1, 0.04) (2 valleys, in one spin–orbit branch). Here k is in the reciprocal axes of the conventional cell. Valleys with a barrier of under 15 meV between them count as one. Where the coupling parts the spins, a valley that is named for a point may lie beside it."]}, "run_times": {"this_property": ["r²SCAN+SOC single point with band energies, 5 runs (20 atoms, 54 k-points): from 8 s (bands at 6 k-points) to 37 s (bands at 57 k-points) on 16 vCPUs, summing to 88 s.", "Gaussian-process model of a hybrid's correction to the bands, 3 runs: 1 to 2 s each on 4 vCPUs (Intel Xeon), summing to 4 s.", "HSE06+SOC single point with band energies, 2 runs (20 atoms, 3×3×3 k-mesh, light settings): 2.7 min (bands at 12 k-points) and 10 min (bands at 18 k-points) on 16 vCPUs.", "BoltzTraP2, band interpolation and Boltzmann transport (20 atoms, 10 bands, 119 irreducible k-points): 6 s on 4 vCPUs (Intel Xeon).", "BoltzTraP2, band interpolation and search for valleys (20 atoms, 10 bands, 119 irreducible k-points): 2 s on 4 vCPUs (Intel Xeon).", "Together these used 3.9 vCPU-hours."]}}